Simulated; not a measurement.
{"formula": "Cs2NaAlH6", "space_group": "Fm-3m", "property": "refractive index and optical absorption", "method": {"name": "r²SCAN by independent particles, moved to HSE06's gap, without excitons, local fields, phonons or spin–orbit coupling", "program": "dft", "known_error": "In our tests on 54 crystals with direct gaps over 1.2 eV, it missed the refractive index measured below the gap by 3% on average, while Abbe numbers were about a quarter too high, and absorption near the edge was often only half the measured."}, "notes": ["The onsets share the error of HSE06's gap. In our tests on 150 semiconductors to which it gave 1 to 4 eV, HSE06 missed the measured gap by 0.3 eV on average, and was up to about 1 eV too narrow in ionic ones.", "The remaining notes are on the crystal's structure and ground state.", "The gap in r²SCAN is typically 20 to 30% too narrow, by our tests."], "structure": {"cell": {"a": 8.592}, "sites": [["Cs", "8c", 0.25, 0.25, 0.25], ["Na", "4a", 0, 0, 0], ["Al", "4b", 0.5, 0.5, 0.5], ["H", "24e", 0.2916, 0, 0]], "relaxed_in": "r²SCAN", "starting_structure": "a calculated one from the Materials Project"}, "values": {"refractive_index_at_long_wavelengths": 1.84, "electronic_permittivity": 3.4, "refractive_index_at_589_nm": 1.9, "abbe_number": 23, "onset_of_direct_absorption_at_1_per_μm_eV": 4.47, "onset_above_band_gap_eV": 1.31, "onset_of_direct_absorption_at_10_per_μm_eV": 4.86, "direct_absorption_at_589_nm_per_μm": 0, "efficiency_of_an_ideal_solar_cell_0.5_μm_thick_by_direct_absorption_percent": 0.0}, "ground_state": {"method": "r²SCAN", "program": "dft", "energy_above_hull_meV_per_atom": 10, "magnetic_order": "none"}, "notes_on_the_results": {"notes": ["Every transition is moved up by 0.44 eV, which makes the least direct gap 3.59 eV, as in HSE06. The band gap in HSE06 is 3.16 eV, and without phonons nothing is absorbed between the two.", "The transition across r²SCAN's least direct gap, at Γ, is forbidden or nearly so: its Kane energy 2|p|²/m is under 0.01 eV. The first transition at that point whose mean Kane energy is 1 eV or more lies 1.99 eV higher.", "Direct absorption that is under 1 per μm, but can still matter in a thick piece, begins at the least direct gap of 3.59 eV.", "Up to 11 eV, the mean ε₂, smoothed by 0.1 eV, has peaks of 2.4 at 5.2 eV, 6.0 at 6.6 eV, 3.3 at 9.0 eV and 3.0 at 10.0 eV.", "Sunlight (AM1.5G) offers 1.2 mA/cm² above the band gap of 3.16 eV, of which a film 500 nm thick on a mirror, with no reflection at its front, absorbs 0.0 by direct transitions. With only the radiative loss of a perfect absorber with that gap, a film's efficiency would be 0.0%. With so indirect a gap a real film also absorbs with a phonon's help, as silicon does, and could be far more efficient.", "The remaining notes are on the crystal's structure and ground state.", "The crystal lies 10 meV per atom above another structure of this formula, one built by analogy with a form of Cs₂NaAlF₆, in space group R-3m."]}, "run_times": {"this_property": ["HSE06 single point (10 atoms, 4×4×4 k-mesh): 5 s on 16 vCPUs (Intel Xeon).", "r²SCAN single point with independent-particle optics (10 atoms, 5×5×5 k-mesh, 52 bands, k·p interpolation between the k-points): 17 s on 4 vCPUs (Intel Xeon).", "r²SCAN single point with independent-particle optics (10 atoms, 5×5×5 k-mesh, 1 k-point for the optics, 18 empty bands): 5 s on 4 vCPUs (Intel Xeon).", "Together these used 2.8 vCPU-minutes."]}}